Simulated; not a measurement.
{"formula": "FePd2Pt5", "space_group": "I4/mmm", "property": "magnetic moments under pressure", "method": {"name": "r²SCAN, from cells of slightly less and more volume with the shape and atoms relaxed, at 0 K", "program": "dft", "known_error": "In our tests of r²SCAN on three strongly magnetic metals, the net moment's fall with pressure was within 12% of the measured one in two of them, but three times too small in YFe₂, and in 29 crystals whose d ln m/d ln V was 1 or more, another meta-GGA found no magnetic order in half, and typically differed by a factor of two in the rest."}, "notes": ["The values leave out spin–orbit coupling.", "The remaining notes are on the crystal's structure and ground state.", "r²SCAN can give a metal moments that are too large, or that the real one lacks, and can choose the wrong order."], "values": {"log_moment_slope_with_log_volume": 1.06, "hydrostatic_bulk_modulus_GPa": 231}, "structure": {"cell": {"a": 3.906, "c": 15.62}, "sites": [["Fe", "2a", 0, 0, 0], ["Pd", "4e", 0, 0, 0.2524], ["Pt", "2b", 0, 0, 0.5], ["Pt", "8g", 0, 0.5, 0.1207]], "relaxed_in": "r²SCAN", "starting_structure": "a calculated one from the Alexandria database"}, "ground_state": {"method": "r²SCAN", "program": "dft", "energy_above_hull_meV_per_atom": 0, "magnetic_order": "ferromagnetic"}, "notes_on_the_results": {"notes": ["With 2% less and more volume (steps of 0.02 in ln V), and the shape and atoms relaxed, in the same magnetic order, the pressure changes by +4.87 and −4.37 GPa, which is a bulk modulus of 231 GPa. Each 1% of volume changes a by 0.30% and c by 0.40%.", "The integral of the spin density's size, which is 0.80 μB per atom, changes by −2.16% when squeezed and by +2.08% when stretched, so d ln m/d ln V is 1.06. The net moment changes by −0.122 and +0.117 μB per formula unit."]}, "run_times": {"this_property": ["r²SCAN relaxation in a fixed cell, 7 runs (8 atoms, 800 k-points, spin-polarised): from 17 s (1 step) to 24 s (3 steps) on 16 vCPUs (AMD EPYC), summing to 2.3 min."]}}